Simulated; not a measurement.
{"formula": "VSe4At", "space_group": "C2/c", "property": "relaxed structure and formation energy", "method": {"name": "r²SCAN+rVV10", "program": "dft", "known_error": "On crystals of molecules or chains in our tests, it missed measured formation enthalpies by 0.07 eV per atom and volumes by 3% on average."}, "notes": ["DFT took every step of the relaxation. No distortion of lower symmetry was looked for, except any that an order of spins or orbitals brings, so the crystal may be unstable against one.", "The values with spin–orbit coupling rest on a further run, with no atom moved and the spins started along c. All the others leave it out.", "The hull is built from a list of measured and predicted phases of these elements, in the same method. Most of those were relaxed by a learned potential and then loosely by DFT, which in a few left the potential's cell as it was.", "The states at the Fermi level are averaged over about 0.1 eV.", "A label such as Se1 counts that element's sites, in the structure's order.", "Our list of phases has no other structure of this formula, so none was compared.", "Nearly all the compounds of At from which the hull is built are copies of like elements' compounds, so a missing competing phase is likelier than usual.", "Spin–orbit coupling, left out unless a result names it, is strong in At. In our r²SCAN tests it raised four astatides' formation energies by 0.2 eV per At atom, lowered KAtF₄'s by as much, and narrowed the astatides' gaps by up to 0.9 eV.", "Astatine has no stable isotope, so this crystal is radioactive.", "Without a U, r²SCAN+rVV10 can turn an insulating sulfide or selenide with moments into a metal, as r²SCAN did GaV₄S₈ in our tests, though most such metals had no gap in HSE06 either.", "r²SCAN+rVV10 can give a metal moments that are too large, or that the real one lacks, and can choose the wrong order."], "caution": "Some of these results are doubtful; see the notes after them.", "structure": {"cell": {"a": 9.975, "b": 11.194, "c": 6.399, "beta": 108.66}, "sites": [["V", "4e", 0, 0.0007, 0.25], ["Se", "8f", 0.0547, 0.1711, 0.5291], ["Se", "8f", 0.1778, 0.1028, 0.0892], ["At", "4e", 0, 0.4781, 0.25]], "relaxed_in": "r²SCAN+rVV10", "before_relaxation": {"source": "a guess, made by putting other elements into another crystal's structure, with its cell estimated from like compounds, by learned potentials and a fit to DFT's volumes", "space_group": "C2/c", "cell": {"a": 10.262, "b": 12.086, "c": 6.398, "beta": 108.34}, "sites": [["V", "4e", 0, 0, 0.25], ["Se", "8f", 0.0455, 0.1595, 0.5236], ["Se", "8f", 0.176, 0.0899, 0.0892], ["At", "4e", 0, 0.4854, 0.25]]}}, "values": {"formation_energy_eV_per_atom": -0.415, "energy_above_hull_meV_per_atom": 16, "band_gap_eV": 0.0, "states_at_fermi_level_per_eV_per_atom": 0.18, "unenhanced_sommerfeld_coefficient_mJ_per_K2_per_mol_of_atoms": 0.43, "density_g_per_cm3": 5.66, "volume_Å3_per_atom": 28.2, "magnetic_order": "ferrimagnetic", "kind_of_order_is_decided_in_this_method": false, "net_moment_μB_per_formula_unit": 0.19, "formation_energy_with_spin_orbit_eV_per_atom": -0.415, "band_gap_with_spin_orbit_eV": 0.0, "states_at_fermi_level_with_spin_orbit_per_eV_per_atom": 0.12, "dimensions_of_bonding": 1, "is_polar": false, "nearest_neighbours_Å": {"Se–Se": 2.33, "V–Se": 2.55, "At–At": 3.24}, "neighbours": {"V": "8 Se (4 at 2.55, 2 at 2.58 and 2 at 2.59 Å) and 2 V at 3.20 Å", "Se1": "1 Se at 2.33 Å and 2 V at 2.55 Å", "Se2": "1 Se at 2.33 Å, 2 V at 2.58 and 2.59 Å and 1 At at 3.35 Å", "At": "2 At at 3.24 Å and 2 Se at 3.35 Å"}, "lowest_mixture_of_other_formulas": [{"formula": "V2Se9", "space_group": "C2/c", "share_of_atoms": 0.759, "formation_energy_eV_per_atom": -0.471, "structure_is_from": "the Materials Project"}, {"formula": "At", "share_of_atoms": 0.167}, {"formula": "V5Se8", "space_group": "C2/m", "share_of_atoms": 0.075, "formation_energy_eV_per_atom": -0.987, "structure_is_from": "the Materials Project"}], "energy_above_that_mixture_meV_per_atom": 16}, "notes_on_the_results": {"notes": ["Another order lies about as low in the rougher runs, and the net moment is small, so the kind of order isn't decided.", "Through its 8 Se, V shares faces with 2 V. That count leaves out At.", "The strongest bonds, judged by their lengths, form chains, and the shortest contact between those is Se–At at 3.35 Å.", "The formation energy is relative to bcc V, trigonal Se and solid At₂ (a calculated form, as the solid has never been made).", "The relaxed crystal is itself among the listed phases, one built by analogy with a form of VSe₄I.", "In its magnetic order, a distortion shifts atoms by up to 0.07 Å, which is averaged out in the structure that is given. Before that averaging, half of V has 8 Se at 2.52 to 2.60 Å and half has 8 Se at 2.53 to 2.62 Å.", "It has no gap, as the valence and conduction bands overlap, by at least 0.55 eV.", "With spin–orbit coupling it has no gap, as the valence and conduction bands, of both spins together, overlap by at least 0.53 eV. Without it there is none, as they overlap by at least 0.55 eV. The two overlaps come from different k-points, so a change in them needn't all be the coupling's."]}, "run_times": {"relaxation_and_ground_state": ["r²SCAN+rVV10 single point (12 atoms, 24 k-points, spin-polarised): 1.9 min on 4 vCPUs (Intel Xeon).", "r²SCAN+rVV10 single point, 24 runs (light settings): from 22 s (12 atoms, 144 k-points) to 9.6 min (24 atoms, 72 k-points, spin-polarised) on 16 vCPUs, summing to 55 min.", "r²SCAN+rVV10 relaxation, 10 runs (spin-polarised): from 5.4 min (12 atoms, 288 k-points, 4 steps) to 93 min (12 atoms, 96 k-points, 25 steps) on 16 vCPUs, summing to 4.8 h.", "r²SCAN+rVV10 relaxation, 2 runs (12 atoms, spin-polarised): 21 min (288 k-points, 4 steps) and 36 min (120 k-points, 14 steps) on 32 vCPUs (Intel Xeon).", "r²SCAN+rVV10 relaxation, with its SCF unconverged (12 atoms, 96 k-points, spin-polarised, 16 steps): 20 min on 16 vCPUs (Intel Xeon).", "r²SCAN+rVV10 single point with band energies, 3 runs (24 atoms, 144 k-points, spin-polarised): from 11 min (bands at 105 k-points) to 17 min (bands at 202 k-points) on 16 vCPUs (Intel Xeon), summing to 45 min.", "r²SCAN+rVV10 single point with density of states (24 atoms, 36 k-points, 288-point k-mesh for the density of states, spin-polarised): 9.9 min on 16 vCPUs (Intel Xeon).", "r²SCAN+rVV10+SOC single point with density of states (24 atoms, 36 k-points, 288-point k-mesh for the density of states): 75 min on 16 vCPUs (Intel Xeon).", "r²SCAN+rVV10+SOC single point with band energies (24 atoms, 36 k-points, bands at 21 k-points): 40 min on 16 vCPUs (Intel Xeon).", "Together these used 172 vCPU-hours."]}}